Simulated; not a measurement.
{"formula": "LaP", "space_group": "Fm-3m", "property": "electron–phonon coupling and superconductivity", "method": {"name": "An attempt at harmonic phonons and their coupling to the electrons by linear response in r²SCAN, without spin–orbit coupling", "program": "dft", "known_error": "In our tests on 39 superconductors it gave 0.3 to 5.5 times the measured transition temperature, and typically 1.3 times, on 20 its λ was typically 1.5 times the value inferred from experiment, and a few metals that hardly superconduct, or don't, got transitions of up to 12 K."}, "notes": ["The run wasn't on the structure given, but on the one to which it relaxes again in r²SCAN without dispersion forces."], "caution": "The crystal's structure or ground state is in some doubt; see the notes after the results.", "structure": {"cell": {"a": 6.05}, "sites": [["La", "4a", 0, 0, 0], ["P", "4b", 0.5, 0.5, 0.5]], "relaxed_in": "r²SCAN+rVV10", "starting_structure": "a measured one from the Crystallography Open Database"}, "values": {"electron_phonon_coupling_lambda": null, "superconducting_temperature_K": null}, "ground_state": {"method": "r²SCAN+rVV10", "program": "dft", "energy_above_hull_meV_per_atom": 0, "magnetic_order": "none"}, "notes_on_the_results": {"notes": ["No value is given. On its mesh of k-points, and without spin–orbit coupling, r²SCAN gives it a gap of about 0.1 eV, so the linear response wasn't started. The crystal may be a semiconductor, or a semimetal whose small pockets that mesh misses.", "The remaining notes are on the crystal's structure and ground state.", "The ground state's bands, in r²SCAN+rVV10, touch or overlap only slightly, and that functional can close a real gap."]}, "run_times": {"this_property": ["r²SCAN single point, 3 runs (2 atoms): from 5 s (6×6×6 k-mesh) to 5 s (9×9×9 k-mesh) on 4 vCPUs (AMD EPYC), summing to 15 s.", "r²SCAN relaxation (2 atoms, 12×12×12 k-mesh, 4 steps): 10 s on 4 vCPUs (AMD EPYC).", "Together these used 1.7 vCPU-minutes."]}}